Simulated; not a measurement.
{"formula": "HgCl2", "space_group": "Pnma", "property": "relaxed structure and ground state", "method": {"name": "AM05", "program": "VASP 6.6.1", "in_general": "The crystal is relaxed with density functional theory in VASP, a plane-wave PAW code, using AM05, a GGA functional, with spin. DFT starts from a learned potential's guess (PET-MAD or PET-OMat) where that lies near the starting structure, and from the starting structure too where the guess goes far. A few collinear magnetic orders are tried wherever a moment survives, and the relaxation keeps the starting symmetry unless such an order lowers it. All this is at 0 K, for perfectly ordered crystals, without zero-point energy, spin–orbit coupling, a Hubbard U or long-range dispersion forces. VASP gives the energies, forces and stresses, and our own optimiser moves the atoms and the cell, with the stress corrected for the finite cutoff."}, "caution": "Some of these results are doubtful; see the notes after them.", "values": {"volume_Å3_per_atom": 51.41, "density_g_per_cm3": 2.92, "band_gap_eV": 3.5, "least_direct_gap_eV": 3.5, "magnetic_order": "none"}, "structure": {"cell": {"a": 22.617, "b": 6.666, "c": 4.092}, "sites": [["Hg", "4c", 0.1936, 0.25, 0.0935], ["Cl", "4c", 0.2748, 0.25, 0.4318], ["Cl", "4c", 0.6161, 0.25, 0.7606]], "relaxed_in": "AM05", "starting_structure": "a measured one from the Crystallography Open Database", "before_relaxation": {"space_group": "Pnma", "cell": {"a": 12.735, "b": 5.963, "c": 4.325}, "sites": [["Hg", "4c", 0.126, 0.25, 0.05], ["Cl", "4c", 0.255, 0.25, 0.406], ["Cl", "4c", 0.496, 0.25, 0.806]]}}, "measured": ["The calculation began from the structure of COD 9009212 (Wyckoff, Crystal Structures, volume 1, 1963)."], "notes_on_the_results": {"notes": ["Relaxed HgCl₂: space group Pnma, 12 atoms in the primitive cell, 51.41 Å³ per atom, 2.92 g/cm³", "Neighbours: Hg has 3 Cl (1 at 2.28, 1 at 2.30 and 1 at 3.17 Å, the nearest two 177° apart) [HgCl₃, flat, with angles of 87, 96 and 177°; 1 more Cl at 3.27 Å]. Cl1 has 1 Hg at 2.30 Å. Cl2 has 2 Hg at 2.28 and 3.17 Å (96° apart).", "The strongest bonds, judged by their lengths, form separate HgCl₂ groups, and the shortest contact between those is Hg–Cl at 3.17 Å.", "DFT ends in this structure from a learned potential's guess. From the starting structure it ends in a similar one, which isn't clearly lower.", "Elemental Cl couldn't be calculated in AM05, so there is no formation energy.", "Magnetism: no moments survive from a start with parallel spins.", "Band gap (AM05): 3.50 eV, direct, at Γ."], "on_the_method": {"caveats": ["Its layers, chains or molecules are all but unbound in this functional, so its volume probably depends on where the relaxation stopped."]}}, "run_times": {"this_calculation": ["VASP, AM05 single point, 2 runs (12 atoms, spin-polarised, light settings): 46 s (12 k-points) and 57 s (18 k-points) on 16 vCPUs.", "The learned potential PET-OMat, finite-difference Hessian to precondition DFT's relaxation, 9 runs (12 atoms): 6 to 12 s each on 4 vCPUs, summing to 91 s.", "VASP, AM05 relaxation, unconverged (12 atoms, 12 k-points, 26 steps): 24 min on 16 vCPUs (Intel Xeon).", "VASP, AM05 relaxation, 8 runs (12 atoms): from 22 min (8 k-points, 3 steps) to 3.6 h (36 k-points, 9 steps) on 16 vCPUs, summing to 11 h.", "VASP, AM05 single point with band energies (12 atoms, 18 k-points, bands at 72 k-points): 17 min on 16 vCPUs (Intel Xeon).", "Together these used 194 vCPU-hours."]}}